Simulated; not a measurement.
{"formula": "SrCaZr2O6", "space_group": "Cmmm", "property": "spin–orbit splittings at the band edges", "method": {"name": "r²SCAN with spin–orbit coupling", "program": "dft", "known_error": "In our tests on 11 semiconductors with no atom heavier than tellurium, r²SCAN's split-off energies were typically 5% under the measured ones (in Carrier and Wei, arXiv:cond-mat/0403409), while its gaps are usually too narrow, and its spin splittings have had only one test against measurement (Sakano et al., arXiv:1205.3005)."}, "notes": ["The bands, and so the gap, were made self-consistent with spin–orbit coupling, with no atom moved.", "The crystal has an inversion, which with time reversal keeps every level twofold, so no band's spins are split.", "Coordinates of k are in the reciprocal axes of the conventional cell.", "The remaining notes are on the crystal's structure and ground state.", "The gap in r²SCAN is typically 20 to 30% too narrow, by our tests."], "structure": {"cell": {"a": 8.048, "b": 8.118, "c": 4.16}, "sites": [["Sr", "2a", 0, 0, 0], ["Ca", "2b", 0.5, 0, 0], ["Zr", "4f", 0.25, 0.25, 0.5], ["O", "4e", 0.25, 0.25, 0], ["O", "4h", 0.3187, 0, 0.5], ["O", "4j", 0, 0.1853, 0.5]], "relaxed_in": "r²SCAN", "starting_structure": "a calculated one from the Alexandria database"}, "values": {"r²SCAN_gap_without_the_coupling_eV": 3.84, "r²SCAN_gap_with_the_coupling_eV": 3.82, "valence_top_at": "zone-boundary point k = (0, 0, 0.5)", "conduction_bottom_at": "Γ", "valence_spin_splitting_meV": 0, "valence_spin_splitting_coefficient_α_eV_Å": 0, "conduction_spin_splitting_meV": 0, "conduction_spin_splitting_coefficient_α_eV_Å": 0}, "ground_state": {"method": "r²SCAN", "program": "dft", "energy_above_hull_meV_per_atom": 56, "magnetic_order": "none"}, "notes_on_the_results": {"notes": ["Without the coupling, neither edge is a threefold level that lies clear of the other bands, so no split-off energy is given."]}, "run_times": {"this_property": ["r²SCAN+SOC single point with band energies (10 atoms, 64 k-points, with a search for the band edges over many further k-points): 10 s on 16 vCPUs (AMD EPYC)."]}}